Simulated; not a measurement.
{"formula": "YSc2N3", "space_group": "Immm", "property": "band gap under pressure", "method": {"name": "r²SCAN, from cells of slightly less and more volume with the shape and atoms relaxed, at 0 K", "program": "dft", "known_error": "In our tests of r²SCAN on nine mostly stiff crystals without moments, the gap's dE/d ln V was on average 1.0 eV from the measured one and its dE/dP 7 meV per GPa, though a soft crystal's error per GPa can be many times that."}, "caution": "The crystal's structure or ground state is in some doubt; see the notes after the results.", "values": {"gap_slope_with_pressure_meV_per_GPa": -9.2, "gap_slope_with_log_volume_eV": 1.78, "least_direct_gap_slope_with_log_volume_eV": 2.53, "hydrostatic_bulk_modulus_GPa": 194}, "structure": {"cell": {"a": 3.27, "b": 4.663, "c": 9.843}, "sites": [["Y", "2a", 0, 0, 0], ["Sc", "4i", 0, 0, 0.3315], ["N", "2d", 0.5, 0, 0.5], ["N", "4j", 0.5, 0, 0.1762]], "relaxed_in": "r²SCAN", "starting_structure": "a calculated one from the Alexandria database"}, "ground_state": {"method": "r²SCAN", "program": "dft", "energy_above_hull_meV_per_atom": 62, "band_gap_eV": 0.4, "magnetic_order": "none"}, "notes_on_the_results": {"notes": ["With 2% less and more volume (steps of 0.02 in ln V), and the shape and atoms relaxed, the pressure changes by +4.04 and −3.72 GPa, which is a bulk modulus of 194 GPa. Each 1% of volume changes a by 0.33%, b by 0.34% and c by 0.33%.", "The r²SCAN gap changes by −37 meV when squeezed and by +34 meV when stretched, so dE/d ln V is 1.78 eV and dE/dP is −9.2 meV per GPa.", "The least direct gap changes by −53 meV when squeezed and by +49 meV when stretched, so its dE/d ln V is 2.53 eV and its dE/dP is −13.1 meV per GPa.", "The remaining notes are on the crystal's structure and ground state.", "In r²SCAN, a gap as narrow as this crystal's is often half the real one, or less."]}, "run_times": {"this_property": ["r²SCAN relaxation in a fixed cell, 6 runs (6 atoms, 480 k-points): from 9 s (1 step) to 21 s (2 steps) on 4 vCPUs (AMD EPYC), summing to 86 s.", "r²SCAN single point with band energies, 3 runs (6 atoms, 320 k-points, bands at 78 k-points): 11 s each on 4 vCPUs (AMD EPYC), summing to 33 s.", "Together these used 7.9 vCPU-minutes."]}}